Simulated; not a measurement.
{"formula": "C12H14BrNO2", "space_group": "P2_1", "property": "spin–orbit splittings at the band edges", "method": {"name": "r²SCAN with spin–orbit coupling", "program": "dft", "known_error": "In our tests on 11 semiconductors with no atom heavier than tellurium, r²SCAN's split-off energies were typically 5% under the measured ones (in Carrier and Wei, arXiv:cond-mat/0403409), while its gaps are usually too narrow, and its spin splittings have had only one test against measurement (Sakano et al., arXiv:1205.3005)."}, "notes": ["The bands, and so the gap, were made self-consistent with spin–orbit coupling, with no atom moved.", "Coordinates of k are in the reciprocal axes of the conventional cell.", "The remaining notes are on the crystal's structure and ground state.", "In a crystal of molecules, the gap in r²SCAN+rVV10 was typically 35 to 45% narrower than by G₀W₀ in our tests."], "structure": {"cell": {"a": 7.764, "b": 5.576, "c": 13.234, "beta": 101.19}, "sites": [["C", "2a", 0.0125, 0, 0.3904], ["C", "2a", 0.034, 0.9825, 0.2787], ["C", "2a", 0.1623, 0.1718, 0.255], ["C", "2a", 0.1906, 0.968, 0.4635], ["C", "2a", 0.2523, 0.9265, 0.887], ["C", "2a", 0.2749, 0.7145, 0.9431], ["C", "2a", 0.3248, 0.1404, 0.4382], ["C", "2a", 0.3363, 0.956, 0.8045], ["C", "2a", 0.3432, 0.1416, 0.3265], ["C", "2a", 0.3803, 0.5331, 0.9175], ["C", "2a", 0.4445, 0.7753, 0.7772], ["C", "2a", 0.4648, 0.563, 0.835], ["H", "2a", 0.0426, 0.6756, 0.5968], ["H", "2a", 0.0804, 0.3663, 0.592], ["H", "2a", 0.0927, 0.5049, 0.7731], ["H", "2a", 0.0833, 0.8035, 0.2645], ["H", "2a", 0.1121, 0.3515, 0.2661], ["H", "2a", 0.1831, 0.9911, 0.5445], ["H", "2a", 0.171, 0.0688, 0.908], ["H", "2a", 0.1788, 0.1599, 0.175], ["H", "2a", 0.2398, 0.7863, 0.4545], ["H", "2a", 0.3201, 0.1221, 0.7613], ["H", "2a", 0.3906, 0.9607, 0.3144], ["H", "2a", 0.4, 0.3697, 0.9624], ["H", "2a", 0.4525, 0.9185, 0.1819], ["H", "2a", 0.4949, 0.6013, 0.385], ["O", "2a", 0.4124, 0.2694, 0.5031], ["O", "2a", 0.4251, 0.5478, 0.3191], ["N", "2a", 0.4787, 0.3064, 0.3092], ["Br", "2a", 0.1671, 0.6708, 0.0589]], "relaxed_in": "r²SCAN+rVV10", "starting_structure": "a measured one from the Crystallography Open Database"}, "values": {"r²SCAN_gap_without_the_coupling_eV": 2.97, "r²SCAN_gap_with_the_coupling_eV": 2.97, "valence_top_at": "near k = (0.04, 0, −0.12)", "conduction_bottom_at": "near k = (0, 0.17, 0)", "valence_spin_splitting_meV": 2, "valence_spin_splitting_coefficient_α_eV_Å": "under 0.05", "conduction_spin_splitting_meV": 0, "conduction_spin_splitting_coefficient_α_eV_Å": "under 0.05"}, "ground_state": {"method": "r²SCAN+rVV10", "program": "dft", "energy_above_hull_meV_per_atom": 269, "magnetic_order": "none"}, "notes_on_the_results": {"notes": ["Without the coupling, neither edge is a threefold level that lies clear of the other bands, so no split-off energy is given.", "Spins at the valence edge: the band's two branches lie 1.7 meV apart. The edge lies 0.064 Å⁻¹ from Γ, where time reversal makes them meet, and under 1 meV higher than the band there. Near Γ they have no splitting that is linear in k, or one with a coefficient under 0.05 eV Å. The fit gives about 0.022, which is too small to be resolved here.", "Spins at the conduction edge: the band's two branches lie within 1 meV of each other. Near Γ they have no splitting that is linear in k, or one with a coefficient under 0.05 eV Å."]}, "run_times": {"this_property": ["r²SCAN single point, 2 runs (60 atoms): 8 s (18 k-points) and 12 s (72 k-points) on 16 vCPUs.", "r²SCAN single point with band energies, 2 runs (60 atoms, 18 k-points): 8 s (bands at 15 k-points) and 32 s (bands at 72 k-points) on 16 vCPUs (AMD EPYC).", "r²SCAN+SOC single point with band energies (60 atoms, 18 k-points, with a search for the band edges over many further k-points): 68 s on 16 vCPUs (AMD EPYC).", "Together these used 34 vCPU-minutes."]}}